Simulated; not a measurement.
{"formula": "ZnTiO3", "space_group": "R3c", "property": "point defect", "of": {"defect": "O vacancy"}, "method": {"name": "r²SCAN supercell at one k-point, searched from several starting structures in PBEsol, corrected for its size, and set against HSE06's band edges", "program": "VASP 6.6.1, with our DFT code for the band edges and the permittivity, and pydefect 0.10.1 for the correction", "known_error": "Seven anion vacancies' levels were 0.6 eV from measured ones on average; formation energies were 0.5 eV off for Schottky and Frenkel pairs, nearly all in halides, and a like calculation of neutral oxygen vacancies was 0.8 eV off."}, "notes": ["Charges from +2 to −2 were calculated, in a supercell of 80 atoms whose images lie 10.2 Å apart. There, at one mean-value k-point, away from Γ, VASP relaxed ten defect structures with PBEsol, and then, with r²SCAN, the best at each charge that the defect held. A relaxation stops, often at its first step in the second functional, once it is predicted to gain under 4 meV more in the first or 8 meV in the second, and that gain is counted. One that runs out of steps may have up to 50 meV left. The size correction (after Kumagai and Oba) uses a static permittivity of 28 to 37 by axis.", "The remaining notes are on the crystal's structure and ground state.", "A real form can lie above another if it is made at high pressure or temperature. DFT can also misrank two forms, as r²SCAN puts rutile above anatase, and hcp Co above bcc.", "In a wide-gap oxide of Ti, V, Nb, Ta, Mo or W, the gap in r²SCAN is typically 0 to 15% below the measured edge of absorption, by our tests."], "caution": "Some of these results are doubtful; see the notes after them.", "structure": {"cell": {"a": 5.083, "c": 13.752}, "sites": [["Zn", "6a", 0, 0, 0], ["Ti", "6a", 0, 0, 0.2204], ["O", "18b", 0.0429, 0.3434, 0.2829]], "relaxed_in": "r²SCAN", "starting_structure": "a calculated one from the Materials Project"}, "values": {"host_band_gap_eV": 4.57, "stable_charges": [2, 0, -1], "transition_levels": [{"charges": "+2/0", "above_valence_band_eV": 3.26, "below_conduction_band_eV": 1.31}, {"charges": "0/-1", "above_valence_band_eV": 4.38, "below_conduction_band_eV": 0.18}], "formation_energy_with_fermi_level_at_valence_band_top_eV": {"+2": -4.35, "+1": -0.95, "0": 2.17, "-1": 6.55}, "formation_energy_with_fermi_level_in_mid_gap_eV": 0.21, "growth_for_these_energies": {"favours_the_defect": "most", "chemical_potentials_from_elements_at_0_K_eV": {"O": -3.27}, "in_equilibrium_with": ["the phases into which the crystal would decompose, in its place", "elemental Zn", "solid Zn₂Ti₃O₈ from the Materials Project"]}, "opposite_growth": {"chemical_potentials_from_elements_at_0_K_eV": {"O": -1.1}, "in_equilibrium_with": ["the phases into which the crystal would decompose, in its place", "O₂ gas at 1000 K and 1 bar"], "adds_to_formation_energy_eV": 2.17}, "unpaired_electrons": {"+2": 0, "0": 0, "-1": 1}, "capture_of_a_carrier": {"charge_before": 0, "captures": "hole", "zero_phonon_line_eV": 3.12, "relaxation_energy_eV": 1.21, "mean_phonon_energy_meV": 43, "huang_rhys_factor": 28.2, "classical_barrier_to_nonradiative_capture_eV": 0.75, "emission_peak_if_radiative_eV": 1.91, "emission_width_at_300_K_eV": 0.65}}, "ground_state": {"method": "r²SCAN", "program": "our DFT code", "energy_above_hull_meV_per_atom": 35, "magnetic_order": "none"}, "notes_on_the_results": {"notes": ["Aligned by the mean electrostatic potential, HSE06's valence-band top lies 0.78 eV below r²SCAN's, and its conduction-band bottom 0.54 eV above r²SCAN's, whose gap is 3.25 eV with the supercell's settings. Unless it is said below, a deep level stays put while those edges move, so its depth changes by that edge's shift.", "The level (+2/0) takes more than one electron at once (negative U), and there the charge +1 lies 0.14 eV higher. At a charge of −1 the electron has a wide orbital made of the band's own states, so that electron's energy is counted from the conduction-band bottom, and moves with it from r²SCAN to HSE06.", "At a charge of +2, its 2 nearest Ti (at first 1.86 to 2.12 Å away) move by 0.2 to 0.4 Å outwards, and its 2 nearest Zn (at first 2.01 to 2.24 Å away) move about 0.2 Å outwards. At a charge of 0, its 2 nearest Ti (at first 1.86 to 2.12 Å away) move about 0.1 Å outwards, and its 2 nearest Zn (at first 2.01 to 2.24 Å away) move by 0.1 to 0.6 Å inwards. At a charge of −1, with one unpaired electron and 56% of the atoms' spin on two Ti, its 2 nearest Ti (at first 1.86 to 2.12 Å away) move about 0.1 Å outwards, and its 2 nearest Zn (at first 2.01 to 2.24 Å away) move by 0.1 to 0.6 Å inwards.", "These energies put the crystal 35 meV per atom above its competing phases of other formulas, so it is taken as level with them, which narrows the chemical potentials' range or fixes them.", "At a charge of 0 the defect can capture a hole from the valence-band top, which frees 3.12 eV. The atoms then move, by 6.4 amu^½ Å in mass-weighted distance, and give 1.21 eV to phonons, so the emission peaks at 1.91 eV. Of that relaxation, 0.30 eV is the correction for the cell's size, mostly for the ions' polarisation beyond it. The motion and its forces are only those within the cell. By the forces that set off that motion, the phonons' mean energy is 43 meV, and so the Huang–Rhys factor is 28. That makes the band 0.54 eV wide at half its height in the cold, and 0.65 eV at 300 K. The two states' parabolas cross 0.75 eV up, which is the classical barrier to capture without light. Any error in HSE06's gap passes into these energies. This capture is at the level (+1/0), 3.12 eV above the valence-band top and 1.45 eV below the conduction-band bottom. That isn't among the levels above, since the state at a charge of +1 misses being stable by 0.14 eV where it comes nearest. In that state, with one unpaired electron and 45% of the atoms' spin on two Ti, its 2 nearest Ti (at first 1.86 to 2.12 Å away) move about 0.15 Å outwards, and its 2 nearest Zn (at first 2.01 to 2.24 Å away) move about 0.05 Å outwards. Stiff modes rule the phonons' mean energy, so the Huang–Rhys factor is a lower bound. In our tests in GaN, this method's emission peaks were 0.15 to 0.9 eV too low.", "O₂ is taken as no richer than at 1000 K and 1 bar, and all else is at 0 K. With the Fermi level less than 2.18 eV above the valence-band top its energy is below zero, so it would form until it had pushed the Fermi level back.", "By this method, the last electron at a charge of −1 is bound hardly more deeply, if at all, than one that traps itself in the perfect crystal, which gains 0.46 eV with its self-interaction avoided. So it may belong or pass to the host, and that charge may not be stable. In such a compound of Ti, HSE06's gap may be too wide as well as too narrow, and the levels' depths err with it. The edges' error also passes into the formation energies of charged states, and of those with a shallow or localised carrier.", "The remaining notes are on the crystal's structure and ground state.", "Another structure of this formula, one from the Materials Project in space group R-3, lies 26 meV per atom below the crystal."]}, "run_times": {"this_property": ["Our DFT code, r²SCAN single point (10 atoms, 108 k-points): 6 s on 4 vCPUs (Intel Xeon 6975P-C).", "Our DFT code, HSE06 single point with band energies (10 atoms, 4×4×4 k-mesh, bands at 2 k-points): 19 s on 16 vCPUs (AMD EPYC).", "Our DFT code, r²SCAN single point with band energies (10 atoms, 6×6×6 k-mesh, bands at 4 k-points): 11 s on 4 vCPUs (AMD EPYC).", "Our DFT code, r²SCAN DFPT Γ-point phonons, permittivity and Born charges with their ground state (10 atoms, 108 k-points, further k-points of its own for the field's response): 24 s on 4 vCPUs (AMD EPYC 9R45).", "pydefect, finite-size charge corrections, 13 runs: 2 to 3 s each on 4 vCPUs (AMD EPYC), summing to 35 s.", "Its runs, timed or not, include those on the perfect crystal, and any on an element, but not those behind its hull of competing phases."]}}